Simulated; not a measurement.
{"step": "CCHCHCHCHC* → CHCHCHCHC* + C*", "face": "Ir(111)", "about": "Part of a network of reactions for the thermal atomic layer deposition of Ir on itself. The slab was cut from the crystal at rev-vdW-DF2's lattice (a = 3.859 Å), and is 11.1 Å thick, with its lowest 67% of atoms held. In rev-vdW-DF2's tests of this slab with Cl, CO and an adatom, a finer k-mesh than the energies' moved an energy of adsorption by up to 0.02 eV (1.0%), a wider cell (where the site was the same) by 0.05 eV (2.3%), and more held layers by 0.06 eV (2.9%), where the percentages are of those energies' mean size.", "method": "Plane-wave PAW DFT in our DFT code. rev-vdW-DF2 made the structures and vibrations, from starts that learned potentials proposed, and r²SCAN+rVV10, optB88-vdW and RPBE are single points on those structures. optB88-vdW is close kin to rev-vdW-DF2, so their agreement shows little, and RPBE has no dispersion, so it binds large fragments too weakly. A star marks what is adsorbed. Each fragment is alone in its cell on a clean face, where a film that grows is crowded and rough. Energies are electronic, with no zero-point energy unless they say so. The slab is Ir96, with its lowest 64 atoms held, in a cell of 1.03 nm² by 30 Å, with a dipole correction. Its k-mesh is 2×2 shifted for structures and 3×3 shifted for energies, which are extrapolated from a Gaussian smearing of 0.2 eV. Each energy had a search for lower electronic states. rev-vdW-DF2's also tested for a magnet, and the other methods have spin only where it found one. Wavenumbers are with the slab held still, so by the reduced mass the stretch of a bond to one of its atoms is too low, by up to about half where that atom is much the lighter. Reactants and products are each at their lowest found, and apart, from runs that aren't among those timed here. Atoms count as bonded within 1.22 times the sum of their covalent radii plus 0.1 Å, and hollows of different stacking aren't told apart.", "search": "The learned potential PET-MAD began 18 scans and 40 guesses with the bonds half made, and refined the lowest, which it also tried at 24 other places. Another learned potential climbed from 32 copies of the lowest tops. DFT tried 4 of the lowest paths, and a lower one may exist. Moves between sites and conformers are taken to be faster than the step. One calculator jumped between all these structures, which is the likely cause of any warning on its trajectory's energy.", "known_errors": ["Against 15 barriers of small molecules on Ru, Rh, Ir and NiAl, derived from measurements (three are those of functionals that match molecular beams, one of them RPBE), the mean absolute error was 0.41 eV (46% of the mean size) in rev-vdW-DF2, 0.50 (55%) in r²SCAN+rVV10, 0.35 (39%) in optB88-vdW and 0.16 (18%) in RPBE. On average rev-vdW-DF2 put the 7 from the gas 0.56 eV (77%) too low, the 5 splittings on the surface 0.29 eV (31%) too low and the 3 recombinations 0.28 eV (22%) too high. In rev-vdW-DF2, 29 differences between them of over 0.2 eV (0.87 on average) were 58% off, and 86% had the right sign. So rev-vdW-DF2 missed our pass mark (0.2 eV and 25%, with differences under 50% off and 85% right in sign). RPBE met it. Trends between faces are barely tested. No measured case had a halogen, a precursor or a large ligand, or was on Mo or a silicide.", "A random 162 steps were searched again on PET-MAD alone, about three times as hard and from another seed. In rev-vdW-DF2 its top was over 0.1 eV lower (about 14% of a typical barrier) in 24, and that much higher in 11. Only 10 of the lower ones were converged saddles that lead to the products, and those were at most 0.5 eV lower.", "As a test of the program alone, VASP made r²SCAN+rVV10 single points on the same structures for 1099 steps of smaller fragments without spin. Its barriers differed from our DFT code's by a mean 0.004 eV (0.6% of their mean size), and by at most 0.03."], "outcome": "The top is a saddle that was converged on DFT's forces, with a negative curvature along its mode. DFT relaxations from its two sides gave the structures before and after it. Those could stop at 0.05 eV/Å, so either may be a shelf and no true minimum.", "top_above_the_reactants_eV": {"rev-vdW-DF2": 1.95, "r²SCAN+rVV10": 2.11, "optB88-vdW": 1.79, "RPBE": 1.64, "range": "0.47 eV, 25% of their mean size (0.32 eV without RPBE)"}, "reaction_energy_eV": {"rev-vdW-DF2": 0.08, "r²SCAN+rVV10": 0.0, "optB88-vdW": 0.14, "RPBE": 0.15, "range": "0.15 eV, of values near zero (0.14 eV without RPBE)", "signs": "too near zero to tell"}, "rates": {"about": "By transition-state theory, at kT/h over the highest in free energy of the top and the two sides, with no tunnelling, diffusion or count of equivalent paths. Where two fragments meet, a constant is per site, and is to be multiplied by both coverages. The adsorbate's atoms vibrate harmonically on a rigid slab, with imaginary modes and those under 50 cm⁻¹ raised to that, which understates the entropy of what is loosely bound.", "°C": [200, 300, 400], "forward": {"rev-vdW-DF2_zero_point_change_to_the_top_eV": -0.06, "rev-vdW-DF2_prefactor_over_the_top_at_300_°C_per_s": "8.8e+13", "log10_rate_constant_per_s": {"rev-vdW-DF2": [-6.3, -2.7, -0.1], "r²SCAN+rVV10": [-8.0, -4.1, -1.3], "optB88-vdW": [-4.6, -1.2, 1.1], "RPBE": [-3.0, 0.1, 2.2], "range": [5.0, 4.2, 3.5], "range_without_RPBE": [3.4, 2.9, 2.4]}}, "backward": {"rev-vdW-DF2_zero_point_change_to_the_top_eV": -0.02, "rev-vdW-DF2_prefactor_over_the_top_at_300_°C_per_s": "6.6e+13", "log10_rate_constant_per_s": {"rev-vdW-DF2": [-5.9, -2.4, 0.1], "r²SCAN+rVV10": [-8.4, -4.5, -1.7], "optB88-vdW": [-3.6, -0.5, 1.7], "RPBE": [-1.9, 1.0, 2.9], "range": [6.5, 5.5, 4.6], "range_without_RPBE": [4.8, 4.0, 3.4]}}}, "in_rev-vdW-DF2": {"apart": {"CCHCHCHCHC*": "C to 3 Ir (×2); C to 1 Ir (×4)", "C*": "C to 3 Ir", "CHCHCHCHC*": "C to 3 Ir; C to 1 Ir (×3); C to 2 Ir"}, "along_the_path": {"before": {"eV_against_the_top_on_the_structures_mesh": -1.32, "parting_C8–C10_Å": 1.43, "bonded": "C to 3 Ir (×2); C to 1 Ir (×2)"}, "top": {"eV_against_the_top_on_the_structures_mesh": 0.0, "parting_C8–C10_Å": 2.23, "bonded": "C to 3 Ir (×2); C to 1 Ir"}, "after": {"eV_against_the_top_on_the_structures_mesh": -0.27, "parting_C8–C10_Å": 3.08, "bonded": "C to 3 Ir (×2); C to 2 Ir"}}, "at_the_top": {"bonds_to_the_slab_Å": {"C1–Ir(s)": [2.01, 2.02, 2.05], "C8–Ir(s)": [2.03], "C10–Ir(s)": [1.9, 1.92, 2.07]}, "own_bonds_Å": {"C1–C2": 1.42, "C2–C4": 1.39, "C4–C6": 1.41, "C6–C8": 1.38}, "bader_charge_e": -0.76, "bader_charges_e": {"C1": -0.38, "C2": -0.0, "C4": 0.01, "C6": 0.01, "C8": -0.12, "C10": -0.43}, "work_function_eV": {"clean": 5.75, "with_it": 4.92}, "d_band_centre_of_the_bonded_atoms_when_clean_eV": -2.13, "largest_move_of_a_slab_atom_Å": 0.26, "wavenumbers_cm-1": "122i 67 138 220 309 346 393 431 474 491 517 589 604 661 782 813 910 931 944 1140 1236 1253 1293 1386 1475 1501 3001 3023 3029 3058", "structure_Å": "C1 0.00 0.00 1.28; C2 -0.37 -0.36 2.61; H3 0.17 -1.24 3.00; C4 -1.24 0.26 3.49; H5 -1.21 -0.16 4.50; C6 -2.15 1.33 3.34; H7 -2.51 1.73 4.30; C8 -2.76 1.92 2.25; H9 -3.47 2.71 2.52; C10 -4.29 0.69 1.19; Ir(s) 1.38 -0.83 0.07; Ir(s) -0.02 1.61 0.08; Ir(s) -1.41 -0.86 0.06; Ir(s) -2.70 1.62 0.24; Ir(s) -4.11 -0.88 0.11; Ir(s) -5.55 1.62 0.12"}}, "run_times": ["a search for a fragment's poses with the learned potential PET-MAD (106 atoms): 338 s on 16 vCPUs (AMD EPYC).", "a search for a step's saddles with the learned potential PET-MAD (106 atoms): 752 s on 16 vCPUs (AMD EPYC).", "rev-vdW-DF2 search for a saddle and its ends in our DFT code, with the learned potential PET-MAD choosing the steps, 2 runs (106 atoms): 845 to 1,404 s each on 16 vCPUs (AMD EPYC).", "rev-vdW-DF2 relaxation of a slab in our DFT code (96 atoms): 58 s on 16 vCPUs (AMD EPYC).", "rev-vdW-DF2 single point on a slab in our DFT code, with a search for lower electronic states, 3 runs (96 to 106 atoms): 37 to 767 s each on 16 vCPUs (AMD EPYC).", "r²SCAN+rVV10 single point on a slab in our DFT code, with a search for lower electronic states, 2 runs (96 to 106 atoms): 276 to 434 s each on 16 vCPUs (AMD EPYC).", "optB88-vdW single point on a slab in our DFT code, with a search for lower electronic states, 2 runs (96 to 106 atoms): 70 to 116 s each on 16 vCPUs (AMD EPYC).", "RPBE single point on a slab in our DFT code, with a search for lower electronic states, 2 runs (96 to 106 atoms): 52 to 83 s each on 16 vCPUs (AMD EPYC).", "searches for saddles and their ends with a learned potential, and not DFT (106 atoms): 13 s on one shared H100.", "rev-vdW-DF2 force constants of an adsorbate by finite differences in our DFT code, 2 runs (106 atoms): 983 to 1,221 s each on 16 vCPUs (AMD EPYC)."]}